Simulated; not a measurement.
{"formula": "C14H14O3", "space_group": "P2_1", "property": "Bader charges", "method": {"name": "r²SCAN+rVV10, with Bader's analysis of the density", "program": "our DFT code", "known_error": "In our tests on over 100 crystals, our DFT code's and VASP's mean charges of an element differed by 0.01 e in the median, and by about 0.3 e at most, in perchlorates, where our DFT code's match a calculation with all the electrons."}, "notes": ["Sites are numbered by element in the order of the structure's list, and are given only where an element's atoms differ by 0.05 e or more.", "A Bader charge is not an oxidation state: in a salt it's usually smaller, and in an alloy it also counts how the atoms share the space.", "Our own script averages the atoms' charges, and gives any maximum of the density on a bond between two like atoms of a non-metal or metalloid to those atoms.", "The remaining notes are on the crystal's structure and ground state.", "In a crystal of molecules, the gap in r²SCAN+rVV10 was typically 35 to 45% narrower than by G₀W₀ in our tests."], "structure": {"cell": {"a": 7.599, "b": 5.612, "c": 13.204, "beta": 93.52}, "sites": [["C", "2a", 0.0244, 0, 0.4039], ["C", "2a", 0.1242, 0.7888, 0.3627], ["C", "2a", 0.1468, 0.5613, 0], ["C", "2a", 0.1487, 0.6726, 0.1805], ["C", "2a", 0.175, 0.6212, 0.902], ["C", "2a", 0.1865, 0.8339, 0.2573], ["C", "2a", 0.1959, 0.7178, 0.0807], ["C", "2a", 0.2599, 0.8377, 0.8797], ["C", "2a", 0.2821, 0.0426, 0.2363], ["C", "2a", 0.2849, 0.9336, 0.0584], ["C", "2a", 0.2861, 0.729, 0.4304], ["C", "2a", 0.3182, 0.9898, 0.9566], ["C", "2a", 0.3301, 0.0902, 0.1398], ["C", "2a", 0.3601, 0.0894, 0.7502], ["H", "2a", 0.0226, 0.4565, 0.522], ["H", "2a", 0.0407, 0.63, 0.3582], ["H", "2a", 0.089, 0.5447, 0.6474], ["H", "2a", 0.0774, 0.5097, 0.1954], ["H", "2a", 0.0815, 0.3956, 0.0167], ["H", "2a", 0.1099, 0.1555, 0.412], ["H", "2a", 0.1292, 0.5075, 0.8396], ["H", "2a", 0.292, 0.2459, 0.7777], ["H", "2a", 0.3157, 0.1685, 0.2968], ["H", "2a", 0.3534, 0.0888, 0.6676], ["H", "2a", 0.3852, 0.1553, 0.9415], ["H", "2a", 0.3994, 0.2534, 0.1239], ["H", "2a", 0.4381, 0.461, 0.4681], ["H", "2a", 0.4979, 0.094, 0.7795], ["O", "2a", 0.2758, 0.8753, 0.7791], ["O", "2a", 0.3264, 0.5004, 0.4282], ["O", "2a", 0.3718, 0.8801, 0.4785]], "relaxed_in": "r²SCAN+rVV10", "starting_structure": "a measured one from the Crystallography Open Database"}, "values": {"mean_charges_e": {"C": 0.17, "H": 0.09, "O": -1.22}, "charges_of_unlike_sites_e": {"C1": -0.02, "C2": 0.06, "C3": -0.03, "C4": -0.05, "C5": -0.03, "C6": -0.04, "C7": -0.02, "C8": 0.5, "C9": -0.05, "C10": -0.01, "C11": 1.66, "C12": -0.03, "C13": -0.04, "C14": 0.45, "H1": 0.01, "H2": 0.04, "H3": 0.03, "H4": 0.06, "H5": 0.08, "H6": 0.04, "H7": 0.06, "H8": 0.03, "H9": 0.07, "H10": 0.06, "H11": 0.07, "H12": 0.06, "H13": 0.67, "H14": 0.05, "O1": -1.16, "O2": -1.23, "O3": -1.27}, "mean_basin_volumes_Å3": {"C": 9.6, "H": 6.0, "O": 17.0}}, "ground_state": {"method": "r²SCAN+rVV10", "program": "our DFT code", "energy_above_hull_meV_per_atom": 158, "magnetic_order": "none"}, "notes_on_the_results": {"notes": ["The basins leave out 4% of the cell, where the density is under 0.001 electrons per bohr³."]}, "run_times": {"this_property": ["Our DFT code, r²SCAN+rVV10 single point with Bader charges (62 atoms, 80 k-points): 47 s on 16 vCPUs (Intel Xeon)."]}}